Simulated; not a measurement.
{"formula": "Ca2ScPt7Ge3", "space_group": "I-4m2", "property": "relaxed structure and formation energy", "method": {"name": "r²SCAN", "program": "our DFT code", "known_error": "On alloys and other crystals with few anions or none in our tests, it missed measured formation enthalpies by 0.05 eV per atom and volumes by 1.5% on average. Its competing phases and elements may have used any of our builds. Put on one zero, their energies agreed within 0.13 meV per atom in nine of ten, but about one magnetic run in fifty ended in another state."}, "notes": ["A learned potential took the relaxation's first steps, and DFT finished it. No distortion of lower symmetry was looked for, except any that an order of spins or orbitals brings, so the crystal may be unstable against one.", "The values with spin–orbit coupling rest on a further run, with no atom moved. All the others leave it out. In our tests on six compounds, our DFT code and VASP differed by 0.01 eV per atom on average in the coupling's effect on the formation energy.", "The hull is built from a list of measured and predicted phases of these elements, in the same method. Most of those were relaxed by a learned potential and then loosely by DFT, which in a few left the potential's cell as it was.", "In our tests the cohesive energies of 22 transition metals missed by 0.4 eV per atom on average, and a compound carries its elements' errors in proportion.", "The states at the Fermi level are averaged over about 0.1 eV.", "A label such as Pt1 counts that element's sites, in the structure's order.", "The formation energy is relative to fcc Ca, hcp Sc (ferromagnetic in r²SCAN, unlike the real metal; the moments lower that metal by about 40 meV per Sc atom), fcc Pt and diamond Ge.", "Our list of phases has no other structure of this formula, so none was compared."], "structure": {"cell": {"a": 4.062, "c": 28.748}, "sites": [["Ca", "4e", 0, 0, 0.1634], ["Sc", "2a", 0, 0, 0], ["Pt", "2b", 0, 0, 0.5], ["Pt", "4e", 0, 0, 0.2964], ["Pt", "4f", 0, 0.5, 0.0692], ["Pt", "4f", 0, 0.5, 0.5693], ["Ge", "2c", 0, 0.5, 0.25], ["Ge", "4e", 0, 0, 0.3811]], "relaxed_in": "r²SCAN", "before_relaxation": {"source": "a guess, made by putting other elements into another crystal's structure, and relaxing or resizing it with learned potentials", "space_group": "I-4m2", "cell": {"a": 4.1, "c": 28.395}, "sites": [["Ca", "4e", 0, 0, 0.1642], ["Sc", "2a", 0, 0, 0], ["Pt", "2b", 0, 0, 0.5], ["Pt", "4e", 0, 0, 0.295], ["Pt", "4f", 0, 0.5, 0.0704], ["Pt", "4f", 0, 0.5, 0.5711], ["Ge", "2c", 0, 0.5, 0.25], ["Ge", "4e", 0, 0, 0.38]]}}, "values": {"formation_energy_eV_per_atom": -0.979, "energy_above_hull_meV_per_atom": 0, "cohesive_energy_eV_per_atom": 5.56, "band_gap_eV": 0.0, "states_at_fermi_level_per_eV_per_atom": 0.29, "unenhanced_sommerfeld_coefficient_mJ_per_K2_per_mol_of_atoms": 0.69, "density_g_per_cm3": 11.97, "volume_Å3_per_atom": 18.24, "magnetic_order": "none", "formation_energy_with_spin_orbit_eV_per_atom": -0.946, "band_gap_with_spin_orbit_eV": 0.0, "states_at_fermi_level_with_spin_orbit_per_eV_per_atom": 0.29, "dimensions_of_bonding": 3, "is_polar": false, "nearest_neighbours_Å": {"Pt–Ge": 2.43, "Pt–Pt": 2.84, "Sc–Pt": 2.84, "Ca–Pt": 3.1}, "neighbours": {"Ca": "8 Pt (4 at 3.10 and 4 at 3.38 Å) and 6 Ge (4 at 3.14 and 2 at 3.21 Å)", "Sc": "12 Pt (8 at 2.84 and 4 at 2.87 Å) [cuboctahedron]", "Pt1": "8 Pt at 2.84 Å and 4 Sc at 2.87 Å [cuboctahedron]", "Pt2": "3 Ge (2 at 2.43 and 1 at 2.44 Å) and 4 Ca at 3.10 Å", "Pt3 and Pt4": "2 Ge at 2.48 Å (110° apart), 2 Sc at 2.84 Å, 6 Pt at 2.84 to 2.87 Å and 2 Ca at 3.38 Å", "Ge1": "4 Pt at 2.43 Å and 4 Ca at 3.21 Å", "Ge2": "5 Pt (1 at 2.44 and 4 at 2.48 Å) and 4 Ca at 3.14 Å"}, "lowest_mixture_of_other_formulas": [{"formula": "CaPt2Ge2", "space_group": "P2_1/c", "share_of_atoms": 0.577, "formation_energy_eV_per_atom": -0.848, "structure_is_from": "OQMD"}, {"formula": "ScPt3", "space_group": "Pm-3m", "share_of_atoms": 0.308, "formation_energy_eV_per_atom": -1.119, "structure_is_from": "the Materials Project"}, {"formula": "CaPt2", "space_group": "Fd-3m", "share_of_atoms": 0.115, "formation_energy_eV_per_atom": -1.024, "structure_is_from": "the Materials Project"}], "energy_above_that_mixture_meV_per_atom": -27}, "notes_on_the_results": {"notes": ["The relaxed crystal is itself among the listed phases, one built by analogy with a form of Ca₂ScPt₇P₃.", "No lower state came from starting with parallel spins."]}, "run_times": {"relaxation_and_ground_state": ["The learned potential PET-MAD, first guess at the structure, which DFT may not use (13 atoms): 11 s on 4 vCPUs (AMD EPYC).", "Our DFT code, r²SCAN single point, 5 runs (13 atoms): from 16 s (144 k-points, light settings) to 38 s (400 k-points) on 4 vCPUs (AMD EPYC), summing to 2.2 min.", "Our DFT code, r²SCAN relaxation, 2 runs (13 atoms, 5 steps): 17 s (243 k-points) and 21 s (400 k-points) on 16 vCPUs (AMD EPYC).", "Our DFT code, r²SCAN single point with band energies (13 atoms, 200 k-points, bands at 106 k-points): 20 s on 16 vCPUs (AMD EPYC).", "Our DFT code, r²SCAN single point with density of states (13 atoms, 81 k-points, 648-point k-mesh for the density of states): 43 s on 4 vCPUs (AMD EPYC).", "Our DFT code, r²SCAN+SOC single point with density of states (13 atoms, 81 k-points, 648-point k-mesh for the density of states): 41 s on 16 vCPUs (AMD EPYC).", "Together these used 39 vCPU-minutes."]}}